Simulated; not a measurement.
{"formula": "ScCr6P4", "space_group": "P-6m2", "property": "plasma frequency and Fermi velocity", "method": {"name": "r²SCAN", "program": "The DFT code and BoltzTraP2 26.3.1", "known_error": "In our tests on 28 metals, its plasma frequencies missed the measured ones by 13% in the median and were mostly too high, most of all in the magnets Fe and FeSn, at 1.7 and 2.6 times the measured."}, "notes": ["BoltzTraP2 interpolated the bands from 330 irreducible k-points. The sums over the Fermi surface are at 300 K, without spin–orbit coupling, averaged over magnetic domains. The plasma frequency is Drude's, unscreened. All electrons are taken to have one mean free path λ, which isn't calculated. Correlations that make electrons heavier are left out.", "These are the figures of the magnetic order that is given, and can change much with that order.", "The remaining notes are on the crystal's structure and ground state.", "r²SCAN puts the magnetic metals Cr, Fe and Co too low in energy beside many of their compounds, so one that has been made can seem unstable, most of all where that element is among its competing phases.", "r²SCAN can give a metal moments that are too large, or that the real one lacks, and can choose the wrong order.", "r²SCAN's large moments on Cr made several metals' volumes over 5% too large in our tests."], "caution": "The crystal's structure or ground state is in some doubt; see the notes after the results.", "values": {"plasma_frequency_eV": 1.47, "rms_fermi_velocity_1e5_m_per_s": 1.93, "resistivity_times_mean_free_path_1e-16_ohm_m2": 51.0, "lowest_plasma_frequency_eV": 1.24, "highest_plasma_frequency_eV": 1.84, "resistivity_times_mean_free_path_along_best_axis_1e-16_ohm_m2": 39.1, "resistivity_times_mean_free_path_along_worst_axis_1e-16_ohm_m2": 60.2}, "structure": {"cell": {"a": 7.053, "c": 3.536}, "sites": [["Sc", "1a", 0, 0, 0], ["Cr", "3j", 0.5388, 0.4612, 0], ["Cr", "3k", 0.2061, 0.7939, 0.5], ["P", "1c", "1/3", "2/3", 0], ["P", "3k", 0.8251, 0.1749, 0.5]], "relaxed_in": "r²SCAN", "starting_structure": "a guess, made by putting other elements into a structure that a learned potential had relaxed, and scaling its cell"}, "ground_state": {"method": "r²SCAN", "program": "dft", "energy_above_hull_meV_per_atom": 21, "magnetic_order": "antiferromagnetic"}, "notes_on_the_results": {"notes": ["The plasma frequency is 1.24 eV in the ab plane and 1.84 along c, with a root mean square of 1.47. On their own k-mesh, these sums have 0.31 states per eV and atom at the Fermi level.", "The resistivity times λ is 60.2 × 10⁻¹⁶ Ω m² in the ab plane and 39.1 along c, with a harmonic mean of 51.0.", "The remaining notes are on the crystal's structure and ground state.", "A non-collinear magnetic order, of which none was calculated, is likely to be lower.", "In its magnetic order, a distortion strains the crystal by up to 0.4% and shifts atoms by up to 0.08 Å, which is averaged out in the structure that is given."]}, "run_times": {"this_property": ["r²SCAN single point with band energies, 5 runs (22 atoms, 336 k-points, spin-polarised): from 74 s (bands at 132 k-points) to 2.8 min (bands at 320 k-points) on 16 vCPUs (AMD EPYC), summing to 10 min.", "BoltzTraP2, band interpolation and Boltzmann transport, 3 runs (22 atoms, 18 bands): from 4 s (54 irreducible k-points) to 6 s (330 irreducible k-points) on 4 vCPUs (AMD EPYC), summing to 15 s.", "Together these used 2.7 vCPU-hours."]}}